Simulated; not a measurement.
{"formula": "BaFe2Se3", "space_group": "Pmc2_1", "property": "relaxed structure and ground state", "method": {"name": "r²SCAN+rVV10", "program": "dft", "in_general": "The crystal is relaxed with density functional theory in a plane-wave PAW code, using r²SCAN+rVV10, with spin. That is r²SCAN, a meta-GGA functional, with the nonlocal rVV10 term for dispersion forces. DFT starts from a learned potential's guess (PET-MAD or PET-OMat) where that lies near the starting structure, and from the starting structure too where the guess goes far. A few collinear magnetic orders are tried wherever a moment survives, and the relaxation keeps the starting symmetry unless such an order lowers it. All this is at 0 K, for perfectly ordered crystals, without zero-point energy, spin–orbit coupling or a Hubbard U."}, "values": {"volume_Å3_per_atom": 24.74, "density_g_per_cm3": 5.44, "formation_energy_eV_per_atom": -1.089, "cohesive_energy_eV_per_atom": 4.45, "band_gap_eV": 1.03, "least_direct_gap_eV": 1.04, "magnetic_order": "antiferromagnetic", "net_spin_moment_μB_per_formula_unit": 0.0, "largest_atomic_spin_moment_μB": 3.18}, "structure": {"cell": {"a": 5.374, "b": 9.146, "c": 12.08}, "sites": [["Ba", "2a", 0, 0.2239, 0], ["Ba", "2b", 0.5, 0.2711, 0.3681], ["Fe", "4c", 0.2638, 0.1114, 0.6797], ["Fe", "4c", 0.2647, 0.3971, 0.6956], ["Se", "2a", 0, 0.0608, 0.2775], ["Se", "2a", 0, 0.2676, 0.5656], ["Se", "2a", 0, 0.4838, 0.3292], ["Se", "2b", 0.5, 0.0115, 0.0403], ["Se", "2b", 0.5, 0.2396, 0.8267], ["Se", "2b", 0.5, 0.4248, 0.093]], "relaxed_in": "r²SCAN+rVV10", "starting_structure": "a measured one from the Crystallography Open Database", "before_relaxation": {"space_group": "Pnma", "cell": {"a": 12, "b": 5.471, "c": 9.216}, "sites": [["Ba", "4c", 0.1841, 0.25, 0.0106], ["Fe", "8d", 0.0053, 0.0007, 0.3546], ["Se", "4c", 0.1273, 0.25, 0.5071], ["Se", "4c", 0.3569, 0.25, 0.7305], ["Se", "4c", 0.3981, 0.25, 0.3174]]}}, "measured": ["Measured at 300 K, in space group Pnma: a = 12.000 Å, b = 5.471 Å and c = 9.216 Å (Caron et al., Physical Review B, 2011; COD 1504313). The relaxed volume is 1.9% smaller. The relaxed crystal is less symmetric than the measured one: its cell's shape differs by strains of up to 1.3%, and its atoms are displaced by up to 0.16 Å."], "notes_on_the_results": {"notes": ["Relaxed BaFe₂Se₃: space group Pmc2_1, 24 atoms in the primitive cell, 24.74 Å³ per atom, 5.44 g/cm³", "The crystal began in space group Pnma with 24 atoms in the primitive cell, and lost some of that symmetry.", "Neighbours: Ba1 has 9 Se at 3.35 to 3.74 Å. Ba2 has 9 Se at 3.32 to 3.89 Å and 2 Fe at 3.89 Å [2 more Se at 4.50 to 4.62 Å]. Fe1 and Fe2 have 4 Se at 2.39 to 2.49 Å and 3 Fe at 2.53 to 2.84 Å [FeSe₄ tetrahedron, angles 98 to 117°]. Se1 and Se6 have 2 Fe at 2.41 to 2.43 Å (63 to 72° apart) and 4 Ba at 3.44 to 3.89 Å. Se2 has 4 Fe (2 at 2.43 and 2 at 2.44 Å) and 2 Ba at 3.59 Å. Se3 and Se4 have 2 Fe at 2.39 to 2.41 Å (64 to 72° apart) and 3 Ba at 3.32 to 3.38 Å. Se5 has 4 Fe (2 at 2.48 and 2 at 2.49 Å) and 2 Ba at 3.41 Å.", "Formation energy: −1.089 eV per atom, from bcc Ba (space group Im-3m), ferromagnetic bcc Fe (space group Im-3m) and trigonal Se (space group P3_121).", "Magnetism: antiferromagnetic, with no net moment. Spins are parallel out to 2.62 Å, and opposed in all of the Fe1–Fe1 pairs at 2.83 Å and in all of the Fe2–Fe2 pairs at 2.84 Å. The moments within atomic spheres, whose radii are about 0.4 of each atom's shortest bond and so grow with it, are Fe2 ±3.17, Fe1 ±3.18, Se5 ±0.15, Se4 ±0.13, Se6 ±0.13 μB.", "This is the lowest state found from 38 collinear starts. On the structure relaxed from parallel spins, rougher runs with fewer k-points give the states these energies in meV per Fe, by the share of Fe–Fe pairs that are opposed: this order (none at 2.49 Å, half at 2.67 Å, all at 5.37 Å and half at 6.34 Å), −120; none at 2.49 Å, half at 2.67 Å, all at 5.37 Å and all at 6.34 Å, −117; none at 2.49 Å, half at 2.67 Å, none at 5.37 Å and half at 6.34 Å, −26; half at 2.49 Å, none at 2.67 Å, all at 5.37 Å and none at 6.34 Å, −18.8; parallel, 0; all at 2.49 Å, none at 2.67 Å, none at 5.37 Å and all at 6.34 Å, +3.4. With each relaxed and with the full k-points, this state lies 178 meV per Fe below parallel spins. The list leaves out further states, from −10.1 up. In the list, the states at −26 and 0 are metals.", "Band gap (r²SCAN+rVV10): 1.03 eV, indirect. The least direct gap is 1.04 eV. That is in the zone of the magnetic cell, which is twice as large as the crystal's primitive cell and folds its bands."]}, "run_times": {"this_calculation": ["r²SCAN+rVV10 single point, 24 runs (spin-polarised): from 21 s (24 atoms, 24 k-points) to 1.9 min (24 atoms, 60 k-points, light settings) on 16 vCPUs (AMD EPYC), summing to 24 min.", "r²SCAN+rVV10 single point, 18 runs (24 atoms): from 42 s (60 k-points, light settings) to 9.2 min (60 k-points, spin-polarised, light settings) on 4 vCPUs, summing to 52 min.", "r²SCAN+rVV10 single point, 5 runs (spin-polarised, light settings): from 5 s (48 atoms, 32 k-points) to 7 s (24 atoms, 60 k-points) on one H100 GPU, summing to 30 s.", "r²SCAN+rVV10 relaxation, 7 runs: from 39 s (24 atoms, 72 k-points, 4 steps) to 2.0 min (48 atoms, 16 k-points, spin-polarised, 6 steps) on 16 vCPUs (AMD EPYC), summing to 9.8 min.", "r²SCAN+rVV10 relaxation (24 atoms, 72 k-points, 7 steps): 80 s on 4 vCPUs (AMD EPYC 9R45).", "r²SCAN+rVV10 single point, with its SCF unconverged (24 atoms, 60 k-points, spin-polarised, light settings): 30 min on 4 vCPUs (Intel Xeon 6975P-C).", "r²SCAN+rVV10 single point (24 atoms, 60 k-points, spin-polarised, light settings): 11 min on 16 vCPUs (AMD EPYC).", "r²SCAN+rVV10 single point with band energies (48 atoms, 36 k-points, bands at 28 k-points, spin-polarised): 8 s on one H100 GPU.", "r²SCAN+rVV10 single point with band energies, 2 runs (48 atoms, 36 k-points, bands at 17 k-points, spin-polarised): 2.7 to 3.4 min each on 16 vCPUs (AMD EPYC).", "Together these used 19 vCPU-hours and 37 s of an H100."]}}